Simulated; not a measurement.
{"material": "amorphous Mg₃₆Al₃₃Si₃₁ oxide", "nominal_atomic_percent": {"Al": 13.33, "Mg": 14.55, "O": 59.6, "Si": 12.53}, "how_its_cells_were_made": "The learned potential PET-MAD-S 1.6 cooled 6 melts of about 103 atoms (starting temperature 3400 to 4000 K) at 76 to 88 K/ps, with its pressure corrected to DFT's, to 45% of their starting temperature, and then to 300 K in a few ps. VASP, in r²SCAN+rVV10 without spin, then relaxed each glass's atoms and volume at 0 K. Springs kept the hot anions from pairing. So fast a quench leaves more disorder than a real glass has, and the composition may really crystallise or unmix.", "cell": "Number 1 of 6. One cell's values scatter about the glass's.", "atoms_in_the_cell": {"Al": 14, "Mg": 15, "O": 62, "Si": 13}, "structure": {"method": "A learned potential's quench, last relaxed in r²SCAN+rVV10 by our DFT code.", "cubic_cell_side_angstrom": 10.547, "positions_angstrom": {"Al": [[2.2, 2.92, 6.6], [5.32, 5.7, 2.96], [4.98, 6.55, 8.75], [2.71, 5.03, 1.64], [4.71, 0.59, 4.23], [6.25, 9.25, 9.87], [10.17, 3.76, 4.9], [1.0, 6.69, 3.99], [9.64, 2.18, 1.88], [3.62, 8.24, 4.15], [5.87, 6.94, 5.74], [0.3, 6.18, 1.17], [8.46, 0.03, 0.67], [6.07, 1.39, 9.42]], "Mg": [[1.21, 10.4, 0.64], [2.56, 6.12, 6.65], [6.56, 1.98, 1.98], [8.34, 1.16, 4.09], [3.43, 7.72, 0.91], [1.19, 1.67, 3.81], [8.69, 6.45, 4.0], [3.12, 0.7, 8.84], [5.19, 10.02, 6.75], [2.06, 10.18, 6.29], [4.52, 4.12, 7.29], [2.28, 2.26, 0.85], [1.05, 5.05, 9.0], [7.97, 6.68, 9.13], [8.07, 3.76, 9.69]], "O": [[1.4, 1.56, 9.69], [2.36, 4.3, 7.71], [1.4, 5.04, 0.4], [3.44, 3.85, 5.58], [6.78, 0.37, 0.14], [9.99, 1.51, 7.83], [8.91, 3.91, 6.06], [9.45, 5.8, 2.16], [4.93, 6.97, 4.22], [6.15, 2.92, 0.17], [4.14, 6.09, 1.71], [4.7, 6.3, 6.97], [0.09, 9.21, 6.47], [8.92, 7.51, 7.67], [4.5, 2.32, 9.03], [1.5, 6.91, 8.15], [5.24, 1.35, 5.86], [5.0, 0.71, 2.4], [6.39, 10.37, 4.17], [10.53, 5.43, 4.59], [7.49, 7.9, 3.68], [8.35, 0.93, 2.17], [4.97, 4.83, 9.17], [1.58, 6.6, 2.32], [8.77, 9.88, 4.81], [8.33, 10.1, 7.62], [4.83, 4.09, 3.42], [5.0, 9.05, 0.62], [2.63, 1.32, 7.06], [10.35, 9.3, 9.02], [7.87, 1.54, 6.04], [10.32, 7.94, 4.08], [9.75, 2.56, 3.65], [5.45, 10.41, 8.65], [6.25, 7.66, 9.05], [0.95, 2.81, 5.45], [3.31, 1.8, 3.96], [6.78, 2.42, 3.96], [3.59, 3.66, 0.66], [2.28, 3.96, 3.01], [0.79, 1.56, 1.84], [6.29, 3.68, 6.39], [7.3, 5.94, 5.61], [7.47, 2.01, 8.53], [7.63, 5.0, 8.15], [2.37, 7.25, 4.96], [7.03, 5.39, 2.71], [9.44, 1.41, 10.47], [10.03, 7.02, 10.41], [7.7, 5.5, 0.11], [2.73, 9.34, 8.04], [6.43, 8.6, 6.0], [3.87, 9.71, 5.14], [3.44, 9.05, 2.55], [8.11, 8.91, 10.33], [10.15, 3.65, 9.32], [1.82, 8.58, 10.48], [0.92, 10.39, 4.48], [3.17, 0.43, 0.59], [10.03, 9.57, 1.06], [8.52, 3.48, 1.36], [3.6, 7.21, 9.52]], "Si": [[8.44, 1.17, 7.53], [8.12, 5.06, 1.57], [9.75, 8.58, 10.37], [7.25, 9.11, 4.62], [9.51, 8.95, 7.66], [4.76, 3.55, 10.12], [4.22, 10.15, 1.53], [6.49, 2.31, 5.52], [10.32, 9.34, 4.85], [7.65, 4.7, 6.6], [10.44, 2.06, 9.32], [2.29, 8.08, 8.98], [3.49, 3.44, 3.99]]}}, "density": {"method": "The volume that VASP's r²SCAN+rVV10 gave after the learned potential's quench.", "known_error": "It was 4% from the measured density (root mean square) in 45 oxide glasses and dense films.", "g_per_cm3": 2.97}, "thermal_conductivity": {"method": "Calculated by the harmonic theory of Allen and Feldman, in r²SCAN+rVV10 without spin, by our plane-wave PAW DFT code. That relaxed the cell's atoms again at its volume, to 0.003 eV/Å, and found its force constants by perturbation theory, at 500 eV and Γ. They were interpolated to 4×4×4 wavevectors, with the long-ranged forces of the Born charges. A mode's diffusivity sums its couplings to the others by the heat flux, and we gave that sum's delta function a Gaussian's standard deviation of 1.4 meV, which is four spacings of the lower half of the modes. The modes have Bose–Einstein statistics, and the structure is frozen at every temperature. Anharmonicity, the long free paths of sound waves, any electrons' heat and a film's interfaces are left out.", "known_error": "It usually reads low, and it failed its check on films. For about 55 bulk oxide glasses at room temperature, it gave a median 0.8 of the measured value, and 0.65 to 1.1 for eight in ten. About a quarter of those were measured as diffusivities, which we multiplied by our own heat capacities. For 19 oxide and nitride films the median was 0.8 too, but that range was 0.5 to 1.6, and it predicted the changes between one laboratory's films no better than assuming none. In–Zn and In–Ga–Zn oxides read 0.45 to 0.75, and no oxide of Hf or Zr could be checked. Other temperatures are nearly unchecked, and the cold values can be much lower still, as Si₃N₄'s was at 100 K.", "at_300_k_w_per_m_k": 1.32, "along_x_y_and_z_at_300_k_w_per_m_k": [1.26, 1.46, 1.23], "by_temperature_w_per_m_k": {"100 K": 0.575, "150 K": 0.868, "200 K": 1.07, "250 K": 1.22, "300 K": 1.32, "400 K": 1.44, "500 K": 1.52, "600 K": 1.56}}, "dielectric_response": {"method": "Perturbation theory in r²SCAN+rVV10 by our DFT code, on a shifted 2×2×2 mesh, with the ions' part from the harmonic modes at Γ. One soft mode can dominate that part in a cell.", "known_error": "These weren't themselves checked against measurements. In 356 oxide cells both constants were a median 2% above those of a method in VASP, whose static constant erred by about 25% against measured oxides. That one was 1.6 to 1.8 times too high for five of nine films with much La or Zr, and only 0.4 to 0.6 of the four highest measured constants, those of Nb₂O₅, SrTa₂O₆, LaLuO₃ and a bismuth borate.", "electronic_dielectric_constant": 2.68, "static_dielectric_constant": 7.79, "mean_born_charges_e": {"Al": 2.7, "Mg": 2.08, "O": -1.75, "Si": 3.05}}, "run_times": ["r²SCAN+rVV10 relaxation, perturbation theory with a field and Allen–Feldman sums in our DFT code (104 atoms): 431 s on 16 vCPUs (AMD EPYC)."]}